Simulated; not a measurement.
{"material": "amorphous SiO₂/largely crystalline HfO₂ with an oxide layer of 50% Gd and 50% Ge", "family": "dipole layers between amorphous silica and largely crystalline hafnia", "design": {"dopant": "Ge", "codopant": "Gd", "share": 50}, "added_cations_1e14_per_cm2": {"Gd": 3.63, "Ge": 3.63}, "method": "Learned potentials made this structure. NEP89 quenched the two films, and PET-MAD relaxed them, and then, with every mass set to 25 u, melted the middle of the stack at 5000 K, held it at 3200 K for 4.5 ps, cooled it to 1400 K in 9 ps and then to 100 K, and relaxed it. r²SCAN in VASP at 420 eV (PAW, Γ point, dipole correction) then relaxed it for up to 12 steps, towards 0.12 eV/Å. Atoms tagged 0 stayed where the potentials put them, and those tagged 2 moved as one body. A threshold shift is the vacuum step of a blank, which is the same stack with a layer of HfO₂, less this stack's. The learned potential is poor for open 4f shells, so it melted Y in place of Gd, and only the DFT relaxation tells the two apart. There Gd is trivalent, with its 4f electrons held in the core, so their levels are left out of the gap. Our DFT code has no PAW file of Eu, Gd or Yb with 4f in the core, so VASP calculated these cells. The undoped ones are our DFT code's.", "check_against_measurements": "This method missed its check: for six elements, differences between mean shifts were 0.32 V off, where 0.25 was allowed and predicting no change gives 0.44. That supports a large change's direction, and not its size. The other quantities are unchecked. Measured with Gd alone, in other stacks: about −0.35 V from a cap of unknown dose, though +0.11 V without the gate's silicon overlayer (Caraveo-Frescas et al., Applied Physics Letters, 2012). No measured shift was compared for Ge.", "limits": "There is no silicon channel, gate metal or fixed charge, and the layer was put at the interface by hand. The potentials have no explicit long-range electrostatics. PET-MAD's energies favour large dipoles more than r²SCAN's do, so it probably exaggerates differences between layers. The slab's free faces can set its gap. The melt's height is fixed by an assumed volume for each oxide, which the added thickness mostly repeats.", "note": "This is one small glass. Its step scatters from glass to glass by 0.6 to 1.2 V, depending on the layer, so only the mean of many is a prediction. A state's shares are of its weight inside VASP's PAW spheres, and another division would give other shares.", "zero_of_the_shifts": "The blank only adds HfO₂ to HfO₂, which should shift nothing, yet its vacuum step lies 0.26 ± 0.05 V from that of the stack with no layer, for an unknown cause. So the zero of these shifts is unsure by about that much, and those from the blank were mostly more negative than the measured ones.", "threshold_shift_of_all_cells_V": {"mean": -0.28, "standard_error": 0.069, "cells": 125, "mean_from_the_stack_with_no_layer": -0.024}, "r2SCAN": {"vacuum_step_hafnia_less_silica_eV": -1.498, "slab_gap_eV": 4.077, "highest_filled_state_shares": {"O": 0.94, "Si": 0.0, "Hf": 0.05, "Ge": 0.0, "Gd": 0.0}, "lowest_empty_state_shares": {"O": 0.47, "Si": 0.02, "Hf": 0.12, "Ge": 0.27, "Gd": 0.12}, "threshold_shift_V": -0.398, "largest_force_left_eV_per_angstrom": 0.089, "dopants": {"Gd": {"effective_coordination_number": 5.47, "oxygen_bond_angstrom": 2.283, "share_of_its_oxygens_on_Si": 0.37, "share_of_its_oxygens_on_Hf": 0.74}, "Ge": {"effective_coordination_number": 3.97, "oxygen_bond_angstrom": 1.754, "share_of_its_oxygens_on_Si": 0.36, "share_of_its_oxygens_on_Hf": 0.5}}, "Si_O_Si_bridges": 41, "oxygens_on_one_Si": 14, "O_O_bonds": 0}, "structure_from_the_learned_potentials": {"cell_angstrom": [10.5, 10.5, 29.0], "elements": "O O O O Si Si O Si Si Si Si O O Si O O O O Si O O O Si O O O Si Si O Si Si Si Si O O O O Si O O O Si O Si O O O O Si O O O O O O Si Si O Si O O O O O Si O O O O Si O O Hf O O O O O O O O O O O O O O Hf O Hf O Hf O O Hf O O O O O Hf Hf O Hf O O O O O Hf O Hf Hf Hf O Hf O Hf O Hf O O O O O O Hf Hf Hf O Hf O O O Hf Hf Hf O O O O Hf Hf O Ge Gd O O O Ge O Ge Gd O Ge O Gd O O O O O O O O Gd", "tags": "1110011010111111010010010010010001010111011110111000001101001110101001011121111211222112221122121211212122222221122212121212111222121121211211121111111111111111111111", "positions_angstrom": [[1.726, 3.225, 10.801], [10.267, 7.487, 13.742], [1.474, 4.673, 14.542], [1.158, 9.436, 7.197], [10.282, 9.322, 8.003], [7.716, 6.824, 12.056], [4.058, 6.674, 10.827], [3.871, 9.848, 6.511], [1.432, 3.135, 14.924], [7.702, 5.45, 6.462], [3.635, 0.259, 9.393], [2.516, 6.893, 12.99], [1.438, 5.817, 10.903], [9.786, 8.776, 12.82], [6.245, 3.219, 16.564], [10.363, 2.946, 15.619], [6.388, 6.367, 6.263], [1.537, 2.338, 13.482], [8.786, 3.986, 8.855], [4.925, 8.612, 6.341], [10.294, 4.376, 9.327], [4.45, 1.598, 8.832], [5.206, 7.167, 7.024], [7.702, 2.675, 12.703], [5.641, 7.363, 8.589], [8.546, 9.056, 5.423], [3.542, 9.156, 14.638], [4.771, 2.083, 7.319], [7.656, 3.997, 5.728], [1.306, 4.567, 9.9], [1.164, 9.407, 5.585], [3.706, 4.853, 7.919], [9.131, 0.048, 5.826], [4.887, 4.987, 9.094], [3.899, 6.18, 6.983], [7.939, 3.531, 10.169], [9.299, 10.493, 7.455], [6.64, 1.716, 13.504], [7.456, 5.875, 16.435], [3.836, 9.546, 13.075], [9.624, 7.906, 7.542], [1.18, 9.585, 10.618], [4.616, 7.984, 15.188], [7.551, 3.953, 11.678], [4.557, 10.15, 10.583], [0.422, 7.996, 5.177], [2.116, 0.324, 10.07], [6.637, 6.679, 10.823], [5.339, 6.398, 9.873], [3.931, 3.467, 7.087], [6.352, 2.299, 7.187], [4.395, 0.877, 6.276], [0.125, 0.099, 5.119], [2.744, 9.601, 5.326], [2.129, 8.301, 10.695], [2.475, 2.763, 12.187], [9.46, 7.758, 5.907], [7.227, 7.101, 13.556], [7.792, 2.586, 6.533], [8.871, 6.288, 5.686], [8.386, 5.284, 12.073], [5.98, 0.578, 12.564], [0.419, 9.685, 12.062], [8.246, 1.367, 5.544], [4.466, 0.19, 12.107], [8.867, 2.793, 7.744], [2.473, 2.655, 16.087], [2.251, 5.004, 8.618], [7.91, 5.144, 8.068], [2.56, 6.904, 11.386], [3.472, 9.816, 8.099], [10.466, 9.419, 9.573], [2.026, 2.593, 18.458], [3.288, 4.278, 18.421], [1.476, 9.585, 23.878], [0.803, 4.383, 17.912], [8.597, 7.792, 18.345], [8.847, 3.985, 17.884], [8.449, 5.968, 20.162], [6.719, 6.087, 23.881], [5.213, 5.188, 14.571], [5.692, 2.537, 19.954], [1.791, 7.835, 22.061], [9.534, 9.59, 23.828], [9.531, 6.094, 23.836], [0.733, 0.977, 18.017], [3.195, 6.196, 20.173], [5.572, 0.838, 23.449], [4.321, 4.345, 21.868], [8.163, 6.091, 22.359], [3.395, 1.063, 18.113], [4.666, 8.021, 19.8], [4.321, 0.838, 21.863], [7.047, 4.34, 22.065], [7.137, 6.34, 18.57], [7.046, 0.839, 22.065], [5.7, 6.293, 20.068], [4.277, 6.097, 23.826], [3.489, 7.872, 18.067], [7.23, 1.231, 14.891], [5.575, 4.339, 23.453], [4.589, 0.852, 19.768], [7.045, 7.839, 22.067], [4.716, 4.437, 19.828], [1.794, 0.838, 22.061], [9.573, 0.839, 21.875], [9.533, 2.589, 23.83], [6.72, 9.589, 23.881], [1.792, 4.341, 22.055], [2.909, 9.587, 22.345], [4.278, 9.59, 23.818], [9.899, 0.867, 19.683], [1.392, 6.66, 14.603], [0.329, 0.837, 23.456], [9.572, 4.341, 21.876], [5.571, 7.838, 23.453], [0.509, 2.663, 19.901], [0.329, 4.338, 23.456], [3.868, 10.444, 15.508], [0.326, 7.836, 23.459], [3.222, 9.607, 20.133], [1.475, 6.084, 23.879], [8.468, 9.689, 20.126], [1.476, 2.591, 23.872], [3.331, 4.093, 12.616], [3.138, 2.476, 20.23], [7.161, 2.562, 18.494], [2.912, 6.089, 22.348], [8.161, 9.589, 22.357], [4.278, 2.59, 23.817], [9.82, 4.309, 19.789], [6.72, 2.589, 23.877], [6.004, 0.868, 18.007], [2.483, 6.256, 16.397], [8.163, 2.589, 22.355], [9.981, 7.844, 19.757], [2.91, 2.59, 22.343], [10.083, 5.993, 15.902], [8.436, 2.624, 20.169], [9.574, 7.836, 21.875], [0.462, 9.65, 19.894], [2.001, 6.071, 18.524], [7.314, 9.638, 18.405], [4.321, 7.837, 21.865], [4.933, 4.13, 13.217], [9.017, 0.554, 15.701], [2.088, 8.595, 15.082], [8.791, 8.042, 11.727], [5.79, 9.71, 19.988], [6.068, 4.879, 16.081], [5.944, 4.284, 11.819], [10.03, 4.425, 16.622], [4.597, 1.678, 16.246], [6.474, 4.437, 18.755], [4.02, 7.098, 16.54], [0.873, 7.735, 18.231], [8.412, 7.568, 15.251], [7.954, 9.402, 16.466], [9.146, 9.661, 14.017], [6.061, 8.028, 18.192], [5.046, 5.833, 17.177], [8.566, 0.977, 18.082], [0.496, 5.964, 19.953], [5.301, 2.584, 14.002], [3.528, 1.536, 12.034], [1.956, 9.655, 18.261]]}, "structure_after_r2SCAN": {"cell_angstrom": [10.5, 10.5, 29.0], "elements": "O O O O Si Si O Si Si Si Si O O Si O O O O Si O O O Si O O O Si Si O Si Si Si Si O O O O Si O O O Si O Si O O O O Si O O O O O O Si Si O Si O O O O O Si O O O O Si O O Hf O O O O O O O O O O O O O O Hf O Hf O Hf O O Hf O O O O O Hf Hf O Hf O O O O O Hf O Hf Hf Hf O Hf O Hf O Hf O O O O O O Hf Hf Hf O Hf O O O Hf Hf Hf O O O O Hf Hf O Ge Gd O O O Ge O Ge Gd O Ge O Gd O O O O O O O O Gd", "tags": "1110011010111111010010010010010001010111011110111000001101001110101001011121111211222112221122121211212122222221122212121212111222121121211211121111111111111111111111", "positions_angstrom": [[1.642, 3.352, 10.762], [10.254, 7.796, 13.651], [1.466, 4.944, 14.371], [1.158, 9.436, 7.197], [10.282, 9.322, 8.003], [7.747, 6.983, 11.99], [4.055, 6.717, 10.8], [3.871, 9.848, 6.511], [1.49, 3.421, 14.798], [7.702, 5.45, 6.462], [3.618, 0.286, 9.366], [2.509, 7.119, 12.905], [1.412, 5.962, 10.833], [9.755, 9.023, 12.678], [6.398, 3.534, 16.347], [10.416, 3.241, 15.475], [6.388, 6.367, 6.263], [1.612, 2.538, 13.414], [8.786, 3.986, 8.855], [4.925, 8.612, 6.341], [10.266, 4.473, 9.287], [4.45, 1.598, 8.832], [5.206, 7.167, 7.024], [7.732, 2.862, 12.765], [5.641, 7.363, 8.589], [8.546, 9.056, 5.423], [3.413, 9.487, 14.642], [4.771, 2.083, 7.319], [7.656, 3.997, 5.728], [1.26, 4.682, 9.868], [1.164, 9.407, 5.585], [3.706, 4.853, 7.919], [9.131, 0.048, 5.826], [4.884, 4.996, 9.099], [3.899, 6.18, 6.983], [7.995, 3.549, 10.2], [9.299, 10.493, 7.455], [6.566, 1.91, 13.41], [7.545, 6.203, 16.285], [3.738, 10.033, 13.155], [9.624, 7.906, 7.542], [1.2, 9.698, 10.551], [4.565, 8.326, 14.981], [7.601, 4.091, 11.664], [4.493, 10.184, 10.595], [0.422, 7.996, 5.177], [2.096, 0.442, 9.983], [6.639, 6.762, 10.801], [5.343, 6.415, 9.869], [3.931, 3.467, 7.087], [6.352, 2.299, 7.187], [4.395, 0.877, 6.276], [0.125, 0.099, 5.119], [2.744, 9.601, 5.326], [2.171, 8.432, 10.61], [2.489, 2.964, 12.086], [9.46, 7.758, 5.907], [7.268, 7.32, 13.477], [7.792, 2.586, 6.533], [8.871, 6.288, 5.686], [8.421, 5.435, 12.034], [5.983, 0.807, 12.392], [0.459, 9.876, 11.982], [8.246, 1.367, 5.544], [4.444, 0.434, 12.02], [8.867, 2.793, 7.744], [2.567, 3.009, 15.94], [2.251, 5.004, 8.618], [7.91, 5.144, 8.068], [2.556, 7.027, 11.309], [3.472, 9.816, 8.099], [10.465, 9.445, 9.562], [2.146, 3.025, 18.265], [3.375, 4.717, 18.21], [1.611, 10.028, 23.631], [0.893, 4.777, 17.719], [8.687, 8.184, 18.128], [8.933, 4.351, 17.707], [8.551, 6.368, 19.936], [6.853, 6.53, 23.634], [5.259, 5.438, 14.416], [5.806, 2.952, 19.738], [1.925, 8.277, 21.814], [9.669, 10.033, 23.581], [9.665, 6.537, 23.588], [0.851, 1.446, 17.794], [3.296, 6.622, 19.963], [5.706, 1.28, 23.202], [4.456, 4.787, 21.621], [8.298, 6.533, 22.112], [3.525, 1.539, 17.959], [4.765, 8.433, 19.566], [4.456, 1.28, 21.616], [7.181, 4.782, 21.818], [7.224, 6.734, 18.385], [7.18, 1.281, 21.818], [5.791, 6.699, 19.839], [4.412, 6.54, 23.579], [3.578, 8.178, 17.856], [6.98, 1.352, 14.836], [5.71, 4.781, 23.206], [4.717, 1.255, 19.567], [7.18, 8.282, 21.82], [4.808, 4.839, 19.597], [1.929, 1.28, 21.814], [9.708, 1.281, 21.628], [9.667, 3.031, 23.583], [6.854, 10.032, 23.634], [1.926, 4.784, 21.808], [3.044, 10.029, 22.098], [4.412, 10.032, 23.571], [10.04, 1.292, 19.437], [1.365, 6.926, 14.488], [0.463, 1.279, 23.209], [9.707, 4.784, 21.629], [5.705, 8.281, 23.206], [0.626, 3.088, 19.699], [0.464, 4.78, 23.21], [3.613, 10.608, 15.774], [0.461, 8.278, 23.212], [3.353, 10.029, 19.864], [1.61, 6.526, 23.632], [8.603, 10.104, 19.913], [1.61, 3.033, 23.625], [3.325, 4.324, 12.468], [3.282, 2.953, 20.019], [7.268, 2.969, 18.311], [3.046, 6.531, 22.101], [8.296, 10.032, 22.11], [4.413, 3.032, 23.57], [9.934, 4.724, 19.579], [6.854, 3.031, 23.63], [6.119, 1.246, 17.835], [2.544, 6.538, 16.195], [8.298, 3.031, 22.108], [10.105, 8.282, 19.505], [3.045, 3.033, 22.096], [10.141, 6.317, 15.74], [8.552, 3.056, 19.954], [9.708, 8.278, 21.628], [0.575, 10.077, 19.577], [2.084, 6.48, 18.332], [7.422, 10.041, 18.239], [4.455, 8.28, 21.618], [4.922, 4.372, 13.085], [9.0, 0.966, 15.447], [1.963, 8.87, 14.982], [8.806, 8.202, 11.603], [5.913, 10.108, 19.788], [6.168, 5.199, 15.919], [5.985, 4.392, 11.716], [10.116, 4.744, 16.447], [4.725, 1.91, 16.071], [6.547, 4.834, 18.51], [4.075, 7.385, 16.337], [0.965, 8.132, 17.981], [8.468, 7.928, 15.17], [8.062, 9.813, 16.316], [9.067, 9.994, 13.781], [6.164, 8.436, 17.978], [5.15, 6.188, 16.981], [8.666, 1.382, 17.883], [0.592, 6.387, 19.729], [5.215, 2.79, 13.846], [3.57, 1.794, 11.822], [2.114, 10.085, 17.862]]}, "run_times": ["melt and quench of 2 cells with the learned potential PET-MAD, 64 runs (166 atoms): 2,104 to 4,694 s each on 4 vCPUs (AMD EPYC, Intel Xeon).", "r²SCAN relaxation in VASP, 128 runs (166 atoms): 551 to 18,823 s each on 16 vCPUs (AMD EPYC, Intel Xeon).", "HSE06 single point in VASP, 4 runs (166 atoms): 1,430 to 2,333 s each on 16 vCPUs (AMD EPYC, Intel Xeon)."]}